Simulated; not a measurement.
{"formula": "NbFeCoAl", "space_group": "F-43m", "property": "magnetic ground state among collinear orders", "method": {"name": "r²SCAN", "program": "dft", "known_error": "On metals of V to Ni other than oxides and halides in our tests, it told rightly whether a magnet has a net moment or is an antiferromagnet in 82 of 96, made strong magnets' net moments 14% too large on average, and gave moments to 13 of 22 that have no magnetic order. Its competing phases and elements may have used any of our builds. Put on one zero, their energies agreed within 0.13 meV per atom in nine of ten, but about one magnetic run in fifty ended in another state."}, "notes": ["The moments are spins alone, and a site's is that within a sphere whose radius is about 0.4 of its atom's shortest bond.", "r²SCAN puts the magnetic metals Cr, Fe and Co too low in energy beside many of their compounds, so one that has been made can seem unstable, most of all where that element is among its competing phases.", "Plain r²SCAN's moments in the antiferromagnetic metals that we tested were about right where the measured ones are large, but 1 to 2 μB too high where those are about 2 μB or less. Plain r²SCAN also gives moments, small or large, to many metals that have no magnetic order."], "caution": "Some of these results are doubtful; see the notes after them.", "structure": {"cell": {"a": 5.952}, "sites": [["Nb", "4a", 0, 0, 0], ["Fe", "4c", 0.25, 0.25, 0.25], ["Co", "4d", 0.75, 0.75, 0.75], ["Al", "4b", 0.5, 0.5, 0.5]], "relaxed_in": "r²SCAN", "starting_structure": "a calculated one from the Open Quantum Materials Database"}, "values": {"magnetic_order": "antiferromagnetic", "kind_of_order_is_decided_in_this_method": true, "net_moment_μB_per_formula_unit": 0.0, "site_moments_μB": {"Fe": [1.55, -1.55], "Co": [1.32, -1.32]}, "list_of_orders": [{"order": "the ground state's order (spins opposed in 1/3 of the Co–Fe pairs at 2.95 Å and 2/3 of the Fe–Fe pairs at 4.18 Å)", "energy_meV_per_magnetic_atom": -74}, {"order": "spins opposed in 5/12 of the Co–Fe pairs at 2.95 Å and 2/3 of the Fe–Fe pairs at 4.18 Å", "energy_meV_per_magnetic_atom": -45}, {"order": "spins opposed in half of the Co–Fe pairs at 2.95 Å and 2/3 of the Fe–Fe pairs at 4.18 Å (1.0 to 1.4 μB on Fe and 1.0 μB on Co)", "energy_meV_per_magnetic_atom": -13.4}, {"order": "parallel spins (0.6 μB on Fe and 0.8 μB on Co)", "energy_meV_per_magnetic_atom": 0}]}, "ground_state": {"method": "r²SCAN", "program": "dft", "energy_above_hull_meV_per_atom": 14}, "notes_on_the_results": {"notes": ["By their coarse meshes of k-points, the list's energies can be several meV off.", "Spins are opposed in 1/3 of the Co–Fe pairs at 2.98 Å and in 2/3 of the Co–Co pairs at 4.21 Å. The spins form alternating (100) layers, 3.0 Å apart.", "This is the lowest state found from 15 collinear starts. The list's distances and energies, per Fe or Co atom, are from rougher runs with fewer k-points, on the structure relaxed from parallel spins. With the two compared states relaxed and with the full k-points, this state lies 94 meV per Fe or Co atom below parallel spins. The list leaves out further states, from −3.2 up.", "In its magnetic order, a distortion strains the crystal by up to 2.2%, which is averaged out in the structure that is given."]}}